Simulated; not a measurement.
{"formula": "Y2Rh5Sb3", "space_group": "Cmc2_1", "property": "relaxed structure and formation energy", "method": {"name": "r²SCAN", "program": "dft", "known_error": "On compounds other than oxides and halides in our tests, it missed measured formation enthalpies by 0.06 eV per atom and volumes by 1.6% on average. Its competing phases and elements may have used any of our builds. Put on one zero, their energies agreed within 0.13 meV per atom in nine of ten, but about one magnetic run in fifty ended in another state."}, "notes": ["DFT took every step of the relaxation. No distortion of lower symmetry was looked for, except any that an order of spins or orbitals brings, so the crystal may be unstable against one.", "The values with spin–orbit coupling rest on a further run, with no atom moved. All the others leave it out.", "The hull is built from a list of measured and predicted phases of these elements, in the same method. Most of those were relaxed by a learned potential and then loosely by DFT, which in a few left the potential's cell as it was.", "In our tests the cohesive energies of 22 transition metals missed by 0.4 eV per atom on average, and a compound carries its elements' errors in proportion.", "The states at the Fermi level are averaged over about 0.1 eV.", "A label such as Y1 counts that element's sites, in the structure's order.", "The formation energy is relative to hcp Y (ferromagnetic in r²SCAN, unlike the real metal; the moments lower that metal by about 40 meV per Y atom), fcc Rh and rhombohedral Sb.", "Our list of phases has no other structure of this formula, so none was compared."], "caution": "Some of these results are doubtful; see the notes after them.", "values": {"formation_energy_eV_per_atom": -0.737, "energy_above_hull_meV_per_atom": 82, "cohesive_energy_eV_per_atom": 5.05, "band_gap_eV": 0.0, "states_at_fermi_level_per_eV_per_atom": 0.62, "unenhanced_sommerfeld_coefficient_mJ_per_K2_per_mol_of_atoms": 1.45, "density_g_per_cm3": 9.17, "volume_Å3_per_atom": 19.15, "magnetic_order": "none", "formation_energy_with_spin_orbit_eV_per_atom": -0.732, "band_gap_with_spin_orbit_eV": 0.0, "states_at_fermi_level_with_spin_orbit_per_eV_per_atom": 0.62, "dimensions_of_bonding": 3, "is_polar": true, "nearest_neighbours_Å": {"Rh–Sb": 2.58, "Y–Rh": 2.94}, "neighbours": {"Y1": "8 Rh (3 at 2.94 to 2.99 and 5 at 3.41 to 3.52 Å), 5 Sb (1 at 2.98, 2 at 3.08 and 2 at 3.13 Å) and 2 Y at 3.55 Å [1 more Sb at 3.59 Å]", "Y2": "10 Rh at 2.96 to 3.39 Å and 5 Sb (2 at 3.13, 1 at 3.27 and 2 at 3.39 Å) [1 more Sb at 3.74 Å]", "Rh1": "3 Sb (2 at 2.61 and 1 at 2.65 Å), 4 Y (1 at 2.99, 2 at 3.15 and 1 at 3.51 Å) and 3 Rh (1 at 3.07 and 2 at 3.12 Å)", "Rh2": "4 Sb (1 at 2.59, 2 at 2.67 and 1 at 2.73 Å), 5 Rh (2 at 2.90, 1 at 2.95 and 2 at 3.12 Å) and 3 Y (1 at 3.12 and 2 at 3.28 Å)", "Rh3": "3 Sb at 2.58 Å, 4 Rh (2 at 2.90, 1 at 2.95 and 1 at 3.07 Å) and 3 Y (2 at 2.96 and 1 at 3.08 Å)", "Rh4": "4 Sb (1 at 2.59, 1 at 2.65 and 2 at 2.72 Å), 3 Rh (1 at 2.93 and 2 at 3.12 Å) and 3 Y (1 at 3.39 and 2 at 3.52 Å)", "Rh5": "4 Sb (1 at 2.65, 2 at 2.70 and 1 at 2.80 Å), 3 Rh (1 at 2.93 and 2 at 3.12 Å) and 5 Y (2 at 2.94, 1 at 3.24 and 2 at 3.41 Å)", "Sb1": "6 Rh at 2.59 to 2.72 Å and 3 Y (1 at 2.98 and 2 at 3.13 Å) [1 more Y at 3.59 Å]", "Sb2": "7 Rh at 2.58 to 2.73 Å and 3 Y (1 at 3.27 and 2 at 3.39 Å) [1 more Y at 4.02 Å]", "Sb3": "5 Rh (2 at 2.61, 2 at 2.65 and 1 at 2.80 Å) and 4 Y (2 at 3.08 and 2 at 3.13 Å) [1 more Y at 3.74 Å]"}, "lowest_mixture_of_other_formulas": [{"formula": "Y3Rh8Sb4", "space_group": "Fm-3m", "share_of_atoms": 0.625, "formation_energy_eV_per_atom": -0.783, "structure_is_from": "Alexandria"}, {"formula": "Y4Rh7Sb6", "space_group": "Im-3m", "share_of_atoms": 0.283, "formation_energy_eV_per_atom": -0.958, "structure_is_from": "OQMD"}, {"formula": "YRh6Sb4", "space_group": "P-6m2", "share_of_atoms": 0.092, "formation_energy_eV_per_atom": -0.636, "structure_is_from": "OQMD"}], "energy_above_that_mixture_meV_per_atom": 82, "lower_form_from_a_second_start": {"space_group": "Cmc2_1", "cell": {"a": 4.348, "b": 24.685, "c": 7.003}, "sites": [["Y", "4a", 0, 0.0173, 0.1166], ["Y", "4a", 0, 0.3196, 0], ["Rh", "4a", 0, 0.1036, 0.5042], ["Rh", "4a", 0, 0.2175, 0.7721], ["Rh", "4a", 0, 0.1998, 0.197], ["Rh", "4a", 0, 0.3786, 0.6154], ["Rh", "4a", 0, 0.4469, 0.2757], ["Sb", "4a", 0, 0.1166, 0.8772], ["Sb", "4a", 0, 0.2777, 0.4741], ["Sb", "4a", 0, 0.4497, 0.9016]]}}, "structure": {"cell": {"a": 4.338, "b": 25.248, "c": 6.994}, "sites": [["Y", "4a", 0, 0.0122, 0], ["Y", "4a", 0, 0.3211, 0.0543], ["Rh", "4a", 0, 0.1017, 0.3842], ["Rh", "4a", 0, 0.2061, 0.8925], ["Rh", "4a", 0, 0.2215, 0.3099], ["Rh", "4a", 0, 0.3781, 0.4924], ["Rh", "4a", 0, 0.4466, 0.1544], ["Sb", "4a", 0, 0.11, 0.7614], ["Sb", "4a", 0, 0.2807, 0.6105], ["Sb", "4a", 0, 0.4476, 0.7758]], "relaxed_in": "r²SCAN", "before_relaxation": {"source": "a calculated one from the Alexandria database", "space_group": "Cmc2_1", "cell": {"a": 4.367, "b": 25.464, "c": 6.983}, "sites": [["Y", "4a", 0, 0.0131, 0], ["Y", "4a", 0, 0.3203, 0.0626], ["Rh", "4a", 0, 0.1035, 0.3706], ["Rh", "4a", 0, 0.2052, 0.8959], ["Rh", "4a", 0, 0.2209, 0.3181], ["Rh", "4a", 0, 0.379, 0.4979], ["Rh", "4a", 0, 0.447, 0.1579], ["Sb", "4a", 0, 0.1099, 0.7582], ["Sb", "4a", 0, 0.2818, 0.6168], ["Sb", "4a", 0, 0.4487, 0.7788]]}}, "notes_on_the_results": {"notes": ["Started from a learned potential's guess instead, DFT relaxes the crystal into another form, with space group Cmc2_1 and 18.79 Å³ per atom, which is 20 meV per atom lower, and which the energy above the hull doesn't count.", "Neighbours in that form: Y1 has 5 Sb (1 at 2.97, 2 at 3.06 and 2 at 3.13 Å), 8 Rh at 3.00 to 3.45 Å and 2 Y at 3.60 Å. Y2 has 9 Rh at 2.89 to 3.26 Å and 4 Sb (2 at 3.24, 1 at 3.29 and 1 at 3.48 Å) [3 more Sb at 3.77 to 3.82 Å]. Rh1 has 3 Sb (1 at 2.63 and 2 at 2.64 Å), 4 Y (2 at 2.89, 1 at 3.08 and 1 at 3.45 Å) and 4 Rh (2 at 3.15, 1 at 3.20 and 1 at 3.38 Å). Rh2 has 4 Sb (1 at 2.56 and 3 at 2.60 Å), 3 Y (1 at 2.98 and 2 at 3.03 Å) and 3 Rh (1 at 3.01 and 2 at 3.03 Å). Rh3 has 4 Sb (3 at 2.73 and 1 at 3.04 Å), 6 Rh at 2.97 to 3.20 Å and 3 Y (2 at 3.08 and 1 at 3.26 Å). Rh4 has 4 Sb (1 at 2.67, 1 at 2.68 and 2 at 2.74 Å), 3 Rh (1 at 2.92 and 2 at 2.97 Å) and 3 Y (1 at 3.06 and 2 at 3.37 Å). Rh5 has 4 Sb (1 at 2.62, 1 at 2.70 and 2 at 2.77 Å), 3 Rh (1 at 2.92 and 2 at 3.15 Å) and 4 Y (2 at 3.00 and 2 at 3.35 Å). Sb1 has 7 Rh at 2.60 to 3.04 Å and 1 Y at 2.97 Å. Sb2 has 7 Rh at 2.56 to 2.73 Å, 3 Y (2 at 3.24 and 1 at 3.48 Å) and 2 Sb at 3.46 Å [1 more Y at 3.82 Å]. Sb3 has 5 Rh at 2.62 to 2.70 Å and 5 Y (2 at 3.06, 2 at 3.13 and 1 at 3.29 Å).", "The other values and the later notes are of the crystal, and not of that form.", "No lower state came from starting with parallel or opposed spins."]}, "run_times": {"relaxation_and_ground_state": ["The learned potential PET-MAD, first guess at the structure, which DFT may not use (20 atoms): 11 s on 4 vCPUs (Intel Xeon).", "r²SCAN single point, 2 runs (20 atoms, 36 k-points, spin-polarised): 29 to 35 s each on 4 vCPUs (AMD EPYC).", "r²SCAN single point, 22 runs: from 9 s (20 atoms, 135 k-points, light settings) to 1.7 min (40 atoms, 96 k-points, spin-polarised, light settings) on 16 vCPUs, summing to 9.2 min.", "r²SCAN relaxation, 3 runs (20 atoms): from 13 s (48 k-points, 5 steps) to 37 s (120 k-points, 6 steps) on 16 vCPUs (AMD EPYC), summing to 82 s.", "r²SCAN single point with band energies (20 atoms, 120 k-points, bands at 123 k-points): 47 s on 16 vCPUs (Intel Xeon).", "r²SCAN single point with density of states (20 atoms, 100 k-points, 800-point k-mesh for the density of states): 31 s on 16 vCPUs (AMD EPYC).", "r²SCAN+SOC single point with density of states (20 atoms, 100 k-points, 800-point k-mesh for the density of states): 1.8 min on 16 vCPUs (AMD EPYC).", "Together these used 3.7 vCPU-hours."]}}